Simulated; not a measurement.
{"formula": "SrLa2Ir9", "space_group": "R-3m", "property": "orbital make-up of the electronic states", "method": {"name": "r²SCAN, with Löwdin's projections of the states", "program": "our DFT code", "known_error": "In our tests on 61 crystals, our DFT code and VASP agreed within 0.05 eV on a centre and 1 point on a share nine times in ten, but another choice of orbitals often changes a share by 10 to 60% of itself, and typically moves a centre by 0.1 eV, or by 0.3 for an early metal's d and 0.7 for a metal's p."}, "notes": ["Our DFT code projects the states on free atoms' orbitals, made orthogonal by Löwdin's method, and our own script averages over energy, so counts and shares are approximate.", "A shell's centre is the mean energy of the middle 80% of its filled states, over all its element's atoms, and its marks are the means around their 10% and 90% points. Its count includes its share of the bonds, so a formally empty shell has one too.", "Energies are from the Fermi level, and states are counted down to −12 eV, or −17 for La 5d. A shell may have gaps between its marks, so its centre is a mean and needn't be a level. Weight in a distant band can pull a mark far out, and the centre too.", "Densities of states are of both spins, and are converged to about 5%, except beside narrow peaks and in dips. Those at the Fermi level are averaged over about 0.1 eV, so beside a steep edge they take in its tail.", "The rest of the states lies in shells that aren't named, such as most elements' outer s, or in no orbital, as between the atoms. Most metals' empty p shells aren't projected on, so their neighbours' counts and shares take in part of that weight.", "The empty d shell of Sr is projected on for the shares, and not for the counts.", "The d shells of Sr and La are wide enough to take in part of the neighbours' states, so their weight in the filled states and at the Fermi level can be too high.", "The f shell of La is empty in the free atom, so its count is mixed in from other states, and its weight in the filled states and at the Fermi level depends much on the projection.", "These states are calculated without spin–orbit coupling, which would split Ir 5d."], "structure": {"cell": {"a": 5.402, "c": 26.43}, "sites": [["Sr", "3a", 0, 0, 0], ["La", "6c", 0, 0, 0.1385], ["Ir", "3b", 0, 0, 0.5], ["Ir", "6c", 0, 0, 0.3306], ["Ir", "18h", 0.1633, 0.8367, 0.4131]], "relaxed_in": "r²SCAN", "starting_structure": "a calculated one from the Alexandria database"}, "values": {"filled_shells": {"La 5d": {"electrons_per_atom": 2.3, "centre_eV": -2.8, "lower_mark_eV": -5.7, "upper_mark_eV": -0.8}, "La 4f": {"electrons_per_atom": 0.2, "centre_eV": -1.79, "lower_mark_eV": -4.2, "upper_mark_eV": -0.4}, "Ir 5d": {"electrons_per_atom": 7.9, "centre_eV": -2.91, "lower_mark_eV": -5.4, "upper_mark_eV": -0.6}}, "states_at_the_fermi_level_per_eV_per_atom": 0.77, "mean_states_per_eV_per_atom_in_ranges_from_the_fermi_level": {"−1.5 to 0 eV": 1.22, "−0.3 to 0 eV": 0.91, "0 to 0.3 eV": 0.77, "0 to 1.5 eV": 0.65}, "shares_at_the_fermi_level_percent": {"Ir 5d": 82, "La 5d": 5, "Sr 4d": 3, "La 4f": 1, "the rest": 9}, "states_at_the_fermi_level_per_eV_per_atom_of_its_element": {"Sr 4d": 0.27, "La 5d": 0.21, "La 4f": 0.049, "Ir 5d": 0.85}}, "ground_state": {"method": "r²SCAN", "program": "our DFT code", "energy_above_hull_meV_per_atom": 28, "magnetic_order": "none"}, "notes_on_the_results": {"notes": ["Within 1.5 eV of the Fermi level the density of states, per eV and atom and averaged over about 0.1 eV, is highest (1.74) at −0.90 eV. Within 1.5 eV of the Fermi level it is lowest (0.40) at +0.65 eV."]}, "run_times": {"this_property": ["Our DFT code, r²SCAN single point with density of states, 2 runs (12 atoms, 8×8×8 k-mesh, 14×14×14 k-mesh for the density of states): 42 to 43 s each on 16 vCPUs (AMD EPYC).", "Of these, the runs added for the analysis of the shells (methods run: r²SCAN) used 11 vCPU-minutes.", "Of these, the runs added for the analysis of the Fermi level (methods run: r²SCAN) used 11 vCPU-minutes.", "A calculation may also rest on runs that weren't added for it."]}}